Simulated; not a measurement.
{"formula": "Be4B6O12S", "space_group": "I-43m", "property": "spin–orbit splittings at the band edges", "method": {"name": "r²SCAN with spin–orbit coupling", "program": "dft", "known_error": "In our tests on 11 semiconductors with no atom heavier than tellurium, r²SCAN's split-off energies were typically 5% under the measured ones (in Carrier and Wei, arXiv:cond-mat/0403409), while its gaps are usually too narrow, and its spin splittings have had only one test against measurement (Sakano et al., arXiv:1205.3005)."}, "notes": ["The bands, and so the gap, were made self-consistent with spin–orbit coupling, with no atom moved.", "The remaining notes are on the crystal's structure and ground state.", "The gap in r²SCAN is typically 20 to 30% too narrow, by our tests."], "values": {"r²SCAN_gap_without_the_coupling_eV": 8.24, "r²SCAN_gap_with_the_coupling_eV": 8.22, "valence_top_at": "Γ", "conduction_bottom_at": "Γ", "valence_split_off_energy_eV": 0.056, "valence_spin_splitting_meV": 0, "conduction_spin_splitting_meV": 0, "conduction_spin_splitting_coefficient_α_eV_Å": "under 0.05"}, "structure": {"cell": {"a": 7.159}, "sites": [["Be", "8c", 0.1755, 0.1755, 0.1755], ["B", "12d", 0.25, 0.5, 0], ["O", "24g", 0.1367, 0.1367, 0.3973], ["S", "2a", 0, 0, 0]], "relaxed_in": "r²SCAN", "starting_structure": "a guess, made by putting other elements into another crystal's structure, and relaxing or resizing it with learned potentials"}, "ground_state": {"method": "r²SCAN", "program": "dft", "energy_above_hull_meV_per_atom": 0, "magnetic_order": "none"}, "notes_on_the_results": {"notes": ["Without the coupling, the valence edge at Γ is a threefold level. With it, the edge there is fourfold, counting spins, and a twofold level lies 56 meV lower, which is the split-off energy.", "Without the coupling, the conduction edge isn't a threefold level that lies clear of the other bands, so it gets no split-off energy.", "Spins at the valence edge: the band's two branches lie within 1 meV of each other. At Γ the level is fourfold, or nearly, so no one linear coefficient describes it.", "Spins at the conduction edge: the band's two branches lie within 1 meV of each other. Near Γ they have no splitting that is linear in k, or one with a coefficient under 0.05 eV Å."]}, "run_times": {"this_property": ["r²SCAN+SOC single point with band energies (23 atoms, 4×4×4 k-mesh, with a search for the band edges over many further k-points): 16 s on 16 vCPUs (Intel Xeon)."]}}